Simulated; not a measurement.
{"formula": "C10H8N6O7", "space_group": "P-1", "property": "electric field gradients and quadrupole couplings", "method": {"name": "r²SCAN+rVV10", "program": "dft", "known_error": "In our tests on 74 crystals, 83 quadrupole couplings of various elements lay typically 10% from the measured ones, and within 25% four times in five, though small ones can be far off."}, "notes": ["The gradients are for atoms at rest. Vzz is the tensor's principal value of largest size. A coupling is the size of eQVzz/h, for the isotope's tabulated quadrupole moment Q (Stone, IAEA, INDC(NDS)-0833, 2021). A site's number counts its element's sites in the structure's order.", "Our tests had no ²H, and no ¹⁴N in a molecule. Where water or a CH₃, NH₃ or NH₄ group turns, a measured coupling is an average, and can be far smaller."], "caution": "Some of these results are doubtful; see the notes after them.", "structure": {"cell": {"a": 5.689, "b": 7.87, "c": 13.555, "alpha": 86.99, "beta": 83.24, "gamma": 86.31}, "sites": [["C", "2i", 0.0476, 0.1029, 0.2943], ["C", "2i", 0.0893, 0.5064, 0.8013], ["C", "2i", 0.1099, 0.6656, 0.3411], ["C", "2i", 0.1101, 0.5805, 0.1721], ["C", "2i", 0.0962, 0.4179, 0.6318], ["C", "2i", 0.136, 0.1157, 0.1934], ["C", "2i", 0.1582, 0.9791, 0.6827], ["C", "2i", 0.1697, 0.0258, 0.853], ["C", "2i", 0.1928, 0.5031, 0.7028], ["C", "2i", 0.2277, 0.6722, 0.2402], ["H", "2i", 0.1361, 0.1565, 0.3505], ["H", "2i", 0.1684, 0.5729, 0.8559], ["H", "2i", 0.1823, 0.4152, 0.5564], ["H", "2i", 0.1932, 0.079, 0.9945], ["H", "2i", 0.2466, 0.9967, 0.6079], ["H", "2i", 0.2979, 0.1796, 0.1699], ["H", "2i", 0.4101, 0.1149, 0.7393], ["H", "2i", 0.4171, 0.1618, 0.9042], ["O", "2i", 0.0746, 0.7697, 0.4975], ["O", "2i", 0.2262, 0.4389, 0.029], ["O", "2i", 0.2762, 0.7101, 0.0265], ["O", "2i", 0.3971, 0.8146, 0.4014], ["O", "2i", 0.4138, 0.7452, 0.2122], ["O", "2i", 0.501, 0.4115, 0.411], ["O", "2i", 0.4843, 0.6682, 0.7405], ["N", "2i", 0.0312, 0.0558, 0.1218], ["N", "2i", 0.201, 0.7548, 0.4179], ["N", "2i", 0.2128, 0.5765, 0.0687], ["N", "2i", 0.2621, 0.0436, 0.7556], ["N", "2i", 0.2763, 0.0885, 0.923], ["N", "2i", 0.4053, 0.5918, 0.6752]], "relaxed_in": "r²SCAN+rVV10", "starting_structure": "a measured one from the Crystallography Open Database"}, "values": {"sites": {"C1": {"Vzz_1e21_V_per_m2": 2.13, "asymmetry": 0.31}, "C2": {"Vzz_1e21_V_per_m2": 3.86, "asymmetry": 0.23}, "C3": {"Vzz_1e21_V_per_m2": 2.76, "asymmetry": 0.48}, "C4": {"Vzz_1e21_V_per_m2": 2.74, "asymmetry": 0.65}, "C5": {"Vzz_1e21_V_per_m2": 3.99, "asymmetry": 0.28}, "C6": {"Vzz_1e21_V_per_m2": 4.6, "asymmetry": 0.46}, "C7": {"Vzz_1e21_V_per_m2": -3.86, "asymmetry": 0.92}, "C8": {"Vzz_1e21_V_per_m2": 2.24, "asymmetry": 0.88}, "C9": {"Vzz_1e21_V_per_m2": 2.62, "asymmetry": 0.65}, "C10": {"Vzz_1e21_V_per_m2": 3.02, "asymmetry": 0.21}, "H1": {"Vzz_1e21_V_per_m2": 2.88, "asymmetry": 0.06, "isotope": "2H", "quadrupole_coupling_size_MHz": 0.199, "highest_NQR_line_MHz": 0.152}, "H2": {"Vzz_1e21_V_per_m2": 2.76, "asymmetry": 0.03, "isotope": "2H", "quadrupole_coupling_size_MHz": 0.191, "highest_NQR_line_MHz": 0.145}, "H3": {"Vzz_1e21_V_per_m2": 2.76, "asymmetry": 0.01, "isotope": "2H", "quadrupole_coupling_size_MHz": 0.191, "highest_NQR_line_MHz": 0.144}, "H4": {"Vzz_1e21_V_per_m2": 2.74, "asymmetry": 0.21, "isotope": "2H", "quadrupole_coupling_size_MHz": 0.189, "highest_NQR_line_MHz": 0.152}, "H5": {"Vzz_1e21_V_per_m2": 2.73, "asymmetry": 0.05, "isotope": "2H", "quadrupole_coupling_size_MHz": 0.189, "highest_NQR_line_MHz": 0.144}, "H6": {"Vzz_1e21_V_per_m2": 2.72, "asymmetry": 0.03, "isotope": "2H", "quadrupole_coupling_size_MHz": 0.188, "highest_NQR_line_MHz": 0.143}, "H7": {"Vzz_1e21_V_per_m2": 2.48, "asymmetry": 0.16, "isotope": "2H", "quadrupole_coupling_size_MHz": 0.171, "highest_NQR_line_MHz": 0.135}, "H8": {"Vzz_1e21_V_per_m2": 3.2, "asymmetry": 0.16, "isotope": "2H", "quadrupole_coupling_size_MHz": 0.221, "highest_NQR_line_MHz": 0.175}, "O1": {"Vzz_1e21_V_per_m2": -21.7, "asymmetry": 0.75, "isotope": "17O", "quadrupole_coupling_size_MHz": 13.4, "highest_NQR_line_MHz": 3.7}, "O2": {"Vzz_1e21_V_per_m2": -22.1, "asymmetry": 0.66, "isotope": "17O", "quadrupole_coupling_size_MHz": 13.7, "highest_NQR_line_MHz": 3.82}, "O3": {"Vzz_1e21_V_per_m2": -22.4, "asymmetry": 0.62, "isotope": "17O", "quadrupole_coupling_size_MHz": 13.9, "highest_NQR_line_MHz": 3.91}, "O4": {"Vzz_1e21_V_per_m2": -22.5, "asymmetry": 0.7, "isotope": "17O", "quadrupole_coupling_size_MHz": 13.9, "highest_NQR_line_MHz": 3.87}, "O5": {"Vzz_1e21_V_per_m2": -15.0, "asymmetry": 0.45, "isotope": "17O", "quadrupole_coupling_size_MHz": 9.31, "highest_NQR_line_MHz": 2.69}, "O6": {"Vzz_1e21_V_per_m2": -22.3, "asymmetry": 0.67, "isotope": "17O", "quadrupole_coupling_size_MHz": 13.8, "highest_NQR_line_MHz": 3.85}, "O7": {"Vzz_1e21_V_per_m2": -21.6, "asymmetry": 0.79, "isotope": "17O", "quadrupole_coupling_size_MHz": 13.3, "highest_NQR_line_MHz": 3.65}, "N1": {"Vzz_1e21_V_per_m2": -8.15, "asymmetry": 0.13, "Vzz_axis": "at 54° to its shortest bond (to C)", "isotope": "14N", "quadrupole_coupling_size_MHz": 4.03, "highest_NQR_line_MHz": 3.15}, "N2": {"Vzz_1e21_V_per_m2": -1.95, "asymmetry": 0.36, "Vzz_axis": "at 61° to its shortest bond (to O)", "isotope": "14N", "quadrupole_coupling_size_MHz": 0.963, "highest_NQR_line_MHz": 0.809}, "N3": {"Vzz_1e21_V_per_m2": -2.04, "asymmetry": 0.38, "Vzz_axis": "at 61° to its shortest bond (to O)", "isotope": "14N", "quadrupole_coupling_size_MHz": 1.01, "highest_NQR_line_MHz": 0.854}, "N4": {"Vzz_1e21_V_per_m2": -3.76, "asymmetry": 1.0, "isotope": "14N", "quadrupole_coupling_size_MHz": 1.86, "highest_NQR_line_MHz": 1.86}, "N5": {"Vzz_1e21_V_per_m2": -5.91, "asymmetry": 0.64, "Vzz_axis": "at 86° to the line to its nearest atom, an H", "isotope": "14N", "quadrupole_coupling_size_MHz": 2.92, "highest_NQR_line_MHz": 2.65}, "N6": {"Vzz_1e21_V_per_m2": -2.15, "asymmetry": 0.32, "Vzz_axis": "at 59° to its shortest bond (to O)", "isotope": "14N", "quadrupole_coupling_size_MHz": 1.06, "highest_NQR_line_MHz": 0.879}}}, "ground_state": {"method": "r²SCAN+rVV10", "program": "dft", "energy_above_hull_meV_per_atom": 488, "magnetic_order": "none"}, "notes_on_the_results": {"notes": ["By Löwdin's projections, N1's p orbital along the axis of Vzz holds 1.57 electrons, and the two across it 1.18 each on average; N4's p orbital along the axis of Vzz holds 1.47 electrons, and the two across it 1.26 each on average; N5's p orbital along the axis of Vzz holds 1.60 electrons, and the two across it 1.30 each on average. These counts move charge from anions to cations, so they compare only between sites with like neighbours, and to about 0.03 electron. In our tests such counts followed large changes of a gradient, but not always those of about 10%.", "Where the asymmetry is near 1, Vzz's sign and axis say little.", "The remaining notes are on the crystal's structure and ground state.", "Its volume ends 7% smaller than in the measured structure from which it began. The calculation leaves out thermal and zero-point expansion.", "In our tests on crystals of molecules, so narrow a gap in r²SCAN+rVV10 was typically 25 to 40% narrower than HSE06's, which may itself be too narrow."]}, "run_times": {"this_property": ["r²SCAN+rVV10 single point with electric field gradients (62 atoms, 72 k-points): 48 s on 16 vCPUs (Intel Xeon).", "r²SCAN+rVV10 single point (62 atoms, 72 k-points): 32 s on 16 vCPUs (AMD EPYC).", "Together these used 21 vCPU-minutes."]}}